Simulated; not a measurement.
{"formula": "BaCa2Ag2Sn2", "space_group": "R-3m", "property": "phonon-limited electrical resistivity", "method": {"name": "Harmonic phonons and their coupling to the electrons by linear response in PBEsol, with spin–orbit coupling, and then the Boltzmann equation, whose result our own script scales to the converged plasma energy", "program": "dft", "known_error": "In our tests on 16 heavy metals it gave 0.6 to 1.3 times the measured resistivities, and typically 0.85 times."}, "notes": ["The mesh of phonons stands for a supercell 15 Å wide. The electrons' smearing of 0.4 eV, with which the phonons were calculated, can hide a weak charge-density wave. For the sums over the Fermi surface, the phonons and their coupling were interpolated onto a much denser mesh.", "The resistivity that is given without an axis is the inverse of the conductivity's mean over directions, the mean free path is a mean too, and the plasma energy a root mean square.", "The wire is a square one along the best of three directions at right angles, whose walls scatter every electron diffusely. Wires in other directions may differ: in our two tests on cubic metals, they gave up to 7% more in NiAl, and about twice as much in ReO₃.", "In our tests on 19 superconductors, which were without spin–orbit coupling, λ in PBEsol missed the value inferred from experiment by a factor of 1.4 on average.", "It's in PBEsol since we don't run r²SCAN's linear response with spin–orbit coupling."], "caution": "Some of these results are doubtful; see the notes after them.", "values": {"resistivity_300K_microohm_cm": 60, "resistivity_by_axis_300K_microohm_cm": {"a": 59, "c": 61}, "resistivity_rise_300K_percent_per_K": 0.35, "resistivity_77K_microohm_cm": 12, "resistivity_of_8nm_wire_along_best_of_three_axes_300K_microohm_cm": 140, "current_weighted_mean_free_path_300K_nm": 14, "drude_lifetime_300K_fs": 32, "electronic_thermal_conductivity_by_wiedemann_franz_300K_W_per_m_K": 12, "plasma_energy_eV": 1.6, "plasma_energy_by_axis_eV": {"a": 1.6, "c": 1.6}, "root_mean_square_fermi_speed_1e6_m_per_s": 0.39, "states_of_both_spins_at_fermi_level_per_eV_per_atom": 0.19, "electron_phonon_coupling_lambda": 0.13, "transport_electron_phonon_coupling": 0.13, "phonon_energy_below_which_half_of_the_transport_coupling_lies_meV": 9.5, "phonon_energy_below_which_half_of_the_resistivity_at_77K_lies_meV": 8.9}, "structure": {"cell": {"a": 4.972, "c": 29.442}, "sites": [["Ba", "3a", 0, 0, 0], ["Ca", "6c", 0, 0, 0.1299], ["Ag", "6c", 0, 0, 0.4156], ["Sn", "6c", 0, 0, 0.2486]], "relaxed_in": "r²SCAN", "starting_structure": "a calculated one from the Alexandria database"}, "ground_state": {"method": "r²SCAN", "program": "dft", "energy_above_hull_meV_per_atom": 8, "magnetic_order": "none"}, "notes_on_the_results": {"notes": ["The ground state is a semimetal, whose bands overlap by under 0.5 eV, so the values depend strongly on where the functional puts the bands' edges. Two such crystals that we compared with measurements got only about a third of their measured resistivities.", "The values aren't for the structure given, but for the one to which it relaxes again in PBEsol without spin–orbit coupling, where its volume is 4.1% smaller.", "In μΩ cm, the resistivity is 1207 times the transport coupling, λ_tr, over the square of the plasma energy in eV, times 0.98 for how fully 300 K excites the phonons, and times 1.02 for the rest: the current favours the states that scatter least, and the bands change within kT of the Fermi level. The rise with temperature and the value at 77 K are by Ziman's formula, which at 77 K lay 10 to 80% above the full Boltzmann equation in our tests.", "The mean free path isn't scaled to the converged plasma energy, and its convergence with the mesh for the Fermi surface wasn't checked. With an eighth of the points on the mesh for the Fermi surface, the resistivity comes out 2% higher, and changes by up to 4% along single directions, and the wire's differs by under 1%. The full mesh's density of states is within 3% of the converged one. The phonons' own mesh wasn't refined. At q = (0, 0, 1.5) and q = (0.5, 0, 0.5) in the reciprocal axes of the cell that is given, where a distortion would double the primitive cell, the phonons are merely interpolated, so an instability there could be missed.", "The remaining notes are on the crystal's structure and ground state.", "The ground state's bands, in r²SCAN, touch or overlap only slightly, and that functional can close a real gap."]}, "run_times": {"this_property": ["PBEsol single point, 2 runs (7 atoms): 7 s (49 k-points) and 12 s (500 k-points) on 4 vCPUs (Intel Xeon).", "PBEsol relaxation (7 atoms, 242 k-points, 5 steps): 21 s on 4 vCPUs (Intel Xeon).", "PBEsol+SOC DFPT electron–phonon coupling with its ground state, Boltzmann resistivity and Eliashberg equations (7 atoms, 128 k-points, 16-point q-mesh, 3,456-point fine k- and q-mesh): 48 min on 60 vCPUs (Intel Xeon).", "Together these used 48 vCPU-hours."]}}